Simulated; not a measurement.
{"formula": "CaN2", "space_group": "I4/mmm", "property": "plasma frequency and Fermi velocity", "method": {"name": "r²SCAN", "program": "The DFT code and BoltzTraP2 26.3.1", "known_error": "In our tests on 28 metals, its plasma frequencies missed the measured ones by 13% in the median and were mostly too high, most of all in the magnets Fe and FeSn, at 1.7 and 2.6 times the measured."}, "notes": ["BoltzTraP2 interpolated the bands from 600 irreducible k-points. The sums over the Fermi surface are at 300 K, without spin–orbit coupling. The plasma frequency is Drude's, unscreened. All electrons are taken to have one mean free path λ, which isn't calculated. Correlations that make electrons heavier are left out.", "These are the figures of the magnetic order that is given, and can change much with that order."], "caution": "Some of these results are doubtful; see the notes after them.", "values": {"plasma_frequency_eV": 1.04, "rms_fermi_velocity_1e5_m_per_s": 2.44, "resistivity_times_mean_free_path_1e-16_ohm_m2": 127, "lowest_plasma_frequency_eV": 0.72, "highest_plasma_frequency_eV": 1.49, "resistivity_times_mean_free_path_along_best_axis_1e-16_ohm_m2": 77.0, "resistivity_times_mean_free_path_along_worst_axis_1e-16_ohm_m2": 188}, "structure": {"cell": {"a": 3.603, "c": 5.96}, "sites": [["Ca", "2a", 0, 0, 0], ["N", "4e", 0, 0, 0.3943]], "relaxed_in": "r²SCAN", "starting_structure": "a calculated one from the Materials Project"}, "ground_state": {"method": "r²SCAN", "program": "dft", "energy_above_hull_meV_per_atom": 0, "magnetic_order": "antiferromagnetic"}, "notes_on_the_results": {"notes": ["The plasma frequency is 0.72 eV in the ab plane and 1.49 along c, with a root mean square of 1.04.", "The resistivity times λ is 188 × 10⁻¹⁶ Ω m² in the ab plane and 77.0 along c, with a harmonic mean of 127.", "In this method it has few carriers, whose number rests on a slight overlap of the bands, so these figures are only rough.", "The remaining notes are on the crystal's structure and ground state.", "Only some starts reach its moments, and DFT often gives such a metal moments that the real one lacks, so this one's may not be real.", "The ground state's bands, in r²SCAN, touch or overlap only slightly, and that functional can close a real gap."]}, "run_times": {"this_property": ["r²SCAN single point with band energies (6 atoms, 1,210 k-points, bands at 105 k-points, spin-polarised): 38 s on 4 vCPUs (Intel Xeon).", "r²SCAN single point with band energies, 4 runs (6 atoms, 1,210 k-points, spin-polarised): from 7 s (bands at 320 k-points) to 25 s (bands at 250 k-points) on 16 vCPUs, summing to 59 s.", "BoltzTraP2, band interpolation and Boltzmann transport, 3 runs (6 atoms, 8 bands): from 5 s (105 irreducible k-points) to 9 s (600 irreducible k-points) on 4 vCPUs (AMD EPYC), summing to 21 s.", "Together these used 20 vCPU-minutes."]}}